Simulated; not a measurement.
{"material": "amorphous SiO₂/largely crystalline HfO₂ with an oxide layer of 75% Li and 25% Th", "family": "dipole layers between amorphous silica and largely crystalline hafnia", "design": {"dopant": "Th", "codopant": "Li", "share": 75}, "added_cations_1e14_per_cm2": {"Li": 5.44, "Th": 1.81}, "method": "Learned potentials made this structure. NEP89 quenched the two films, and PET-MAD relaxed them, and then, with every mass set to 25 u, melted the middle of the stack at 5000 K, held it at 3200 K for 4.5 ps, cooled it to 1400 K in 9 ps and then to 100 K, and relaxed it. r²SCAN at 500 eV (PAW, Γ point, dipole correction) then relaxed it for up to 12 steps, towards 0.12 eV/Å. Atoms tagged 0 stayed where the potentials put them, and those tagged 2 moved as one body. The undoped stacks' and crystalline oxides' values were calculated beforehand in the DFT code, with the same PAW files. A threshold shift is the vacuum step of a blank, which is the same stack with a layer of HfO₂, less this stack's.", "check_against_measurements": "This method missed its check: for six elements, differences between mean shifts were 0.32 V off, where 0.25 was allowed and predicting no change gives 0.44. That supports a large change's direction, and not its size. The other quantities are unchecked. No measured shift was compared for Li. No measured shift was compared for Th.", "limits": "There is no silicon channel, gate metal or fixed charge, and the layer was put at the interface by hand. The potentials have no explicit long-range electrostatics. PET-MAD's energies favour large dipoles more than r²SCAN's do, so it probably exaggerates differences between layers. The slab's free faces can set its gap. The melt's height is fixed by an assumed volume for each oxide, which the added thickness mostly repeats.", "note": "This is one small glass. Its step scatters from glass to glass by 0.6 to 1.2 V, depending on the layer, so only the mean of many is a prediction. A state's shares are as the DFT code divides it among the atoms, and another division would give other shares.", "zero_of_the_shifts": "The blank only adds HfO₂ to HfO₂, which should shift nothing, yet its vacuum step lies 0.26 ± 0.05 V from that of the stack with no layer, for an unknown cause. So the zero of these shifts is unsure by about that much, and those from the blank were mostly more negative than the measured ones.", "threshold_shift_of_all_cells_V": {"mean": -0.895, "standard_error": 0.072, "cells": 128, "mean_from_the_stack_with_no_layer": -0.631}, "r2SCAN": {"vacuum_step_hafnia_less_silica_eV": -0.509, "slab_gap_eV": 4.178, "highest_filled_state_shares": {"Si": 0.01, "O": 0.94, "Hf": 0.02, "Li": 0.03, "Th": 0.01}, "lowest_empty_state_shares": {"Si": 0.0, "O": 0.45, "Hf": 0.54, "Li": 0.0, "Th": 0.0}, "threshold_shift_V": -0.732, "largest_force_left_eV_per_angstrom": 0.112, "dopants": {"Li": {"effective_coordination_number": 2.9, "oxygen_bond_angstrom": 1.954, "share_of_its_oxygens_on_Si": 0.71, "share_of_its_oxygens_on_Hf": 0.71}, "Th": {"effective_coordination_number": 5.76, "oxygen_bond_angstrom": 2.34, "share_of_its_oxygens_on_Si": 0.33, "share_of_its_oxygens_on_Hf": 0.67}}, "Si_O_Si_bridges": 40, "oxygens_on_one_Si": 16, "O_O_bonds": 0}, "structure_from_the_learned_potentials": {"cell_angstrom": [10.5, 10.5, 28.0], "elements": "Si Si O O O O Si Si O Si Si Si O O Si O O O O O Si Si Si O Si Si O O Si Si O Si O O O O O Si Si O O O O O O O O O O O Si O Si O O O Si O O O Si O O O O O O O O Si Si O O O O O Hf Hf Hf O O O Hf O O O O O Hf O Hf O Hf O O O O Hf O O Hf O Hf Hf Hf O O Hf Hf O Hf O O O O O Hf O O O O O Hf Hf Hf O Hf O Hf O O O O O O Hf O O O O O Hf O Hf Li O Li O O O Li Li Li Th O Th O O Li", "tags": "111011101000100000101010100111110001000011100110010010100101111001100101112111111212122221212121122212221112112222121112212121122211112222221121111111111111111", "positions_angstrom": [[0.212, 0.014, 11.005], [8.392, 0.787, 9.199], [1.993, 5.642, 9.48], [2.651, 1.291, 7.192], [2.763, 0.283, 15.32], [4.433, 6.821, 12.264], [2.973, 7.657, 12.233], [8.625, 1.405, 6.083], [0.394, 2.323, 14.634], [2.862, 2.906, 7.123], [1.826, 6.92, 8.476], [10.411, 3.842, 6.033], [5.164, 4.38, 13.088], [6.499, 3.457, 7.356], [7.624, 4.631, 7.4], [4.256, 3.054, 6.201], [7.015, 5.874, 6.576], [8.949, 10.359, 5.66], [7.497, 7.68, 9.922], [7.37, 8.236, 5.534], [9.317, 2.541, 11.346], [3.783, 0.12, 7.23], [3.071, 4.409, 9.94], [3.461, 9.398, 6.199], [5.228, 5.43, 11.837], [7.291, 8.768, 8.741], [8.755, 1.414, 7.726], [6.939, 0.471, 15.923], [9.541, 3.136, 14.34], [7.888, 6.088, 10.208], [8.862, 3.046, 12.831], [7.676, 0.962, 14.506], [2.096, 7.242, 5.329], [6.136, 8.044, 7.851], [7.091, 1.838, 5.597], [10.094, 7.177, 13.942], [9.135, 4.276, 6.946], [0.604, 6.722, 5.817], [6.324, 7.329, 6.387], [3.176, 3.6, 8.581], [2.242, 3.812, 11.161], [10.471, 1.458, 11.672], [8.129, 1.87, 10.402], [7.843, 4.937, 8.964], [9.776, 2.42, 5.451], [6.778, 5.681, 11.37], [1.623, 8.323, 9.227], [1.421, 3.504, 6.616], [3.222, 7.095, 7.652], [9.963, 3.699, 10.475], [3.409, 7.758, 6.174], [8.639, 8.682, 7.782], [0.089, 5.713, 14.331], [4.869, 7.239, 5.665], [3.359, 8.876, 11.144], [10.0, 7.893, 5.552], [8.78, 8.806, 6.133], [1.706, 0.159, 10.303], [7.026, 10.352, 8.988], [8.877, 0.113, 13.948], [2.147, 4.584, 16.042], [6.708, 7.704, 17.202], [4.518, 4.881, 10.457], [5.224, 0.85, 7.005], [3.758, 9.966, 8.691], [8.285, 2.396, 15.178], [1.71, 6.816, 11.743], [0.204, 5.249, 5.196], [0.657, 6.54, 7.434], [2.66, 9.463, 9.791], [5.748, 2.313, 6.484], [9.599, 10.354, 9.8], [9.387, 6.257, 10.843], [8.373, 1.051, 17.939], [7.892, 2.503, 22.798], [9.417, 6.276, 17.991], [4.842, 4.494, 15.233], [4.735, 0.766, 14.631], [5.3, 7.889, 18.692], [1.103, 8.222, 16.642], [5.908, 2.128, 18.599], [2.642, 6.007, 22.792], [7.52, 5.824, 17.592], [10.334, 2.505, 22.741], [2.795, 3.501, 14.981], [7.894, 6.001, 22.794], [2.635, 9.506, 22.796], [10.288, 7.758, 20.785], [9.038, 7.754, 22.371], [8.434, 3.879, 17.999], [6.452, 9.502, 21.271], [4.512, 9.674, 17.537], [9.039, 0.752, 22.373], [2.98, 1.652, 17.856], [7.565, 4.249, 20.982], [4.722, 6.474, 15.044], [9.234, 9.169, 18.569], [3.786, 0.754, 22.371], [5.038, 0.752, 20.787], [7.567, 0.75, 20.985], [1.786, 1.742, 16.21], [5.038, 7.752, 20.784], [3.786, 7.755, 22.368], [3.788, 4.254, 22.373], [10.217, 0.567, 18.666], [6.359, 9.602, 19.173], [3.498, 4.932, 16.827], [1.202, 6.007, 21.265], [7.684, 9.585, 17.35], [0.49, 2.462, 19.122], [6.452, 6.001, 21.27], [7.566, 7.754, 20.983], [5.038, 4.253, 20.788], [10.289, 0.754, 20.786], [1.144, 9.569, 19.18], [10.335, 6.006, 22.738], [0.603, 5.148, 11.179], [5.006, 9.301, 14.654], [0.364, 0.522, 16.76], [2.316, 7.758, 20.977], [2.317, 0.757, 20.98], [3.615, 7.282, 18.018], [6.451, 2.5, 21.271], [7.086, 2.505, 17.034], [1.199, 9.507, 21.266], [1.064, 3.823, 16.984], [4.479, 0.778, 18.7], [10.33, 9.507, 22.741], [1.203, 2.506, 21.268], [2.641, 2.506, 22.797], [6.548, 4.557, 16.369], [9.489, 4.668, 14.988], [8.84, 8.836, 15.97], [5.299, 2.451, 15.776], [5.077, 9.502, 22.739], [9.039, 4.251, 22.369], [5.083, 2.502, 22.745], [5.084, 6.006, 22.744], [7.887, 9.503, 22.804], [2.317, 4.256, 20.982], [6.328, 6.07, 19.131], [10.349, 4.327, 18.606], [10.289, 4.252, 20.783], [0.314, 7.83, 18.429], [3.11, 5.578, 18.561], [6.466, 1.22, 13.497], [5.408, 2.364, 12.428], [1.156, 5.937, 19.103], [0.522, 4.77, 13.087], [3.834, 1.398, 13.025], [2.878, 10.353, 12.532], [2.447, 2.85, 13.026], [10.206, 7.683, 11.999], [0.005, 9.33, 14.75], [0.25, 9.417, 12.16], [3.421, 8.221, 15.877], [1.417, 5.832, 15.309], [2.609, 8.394, 13.618], [5.573, 7.698, 13.87]]}, "structure_after_r2SCAN": {"cell_angstrom": [10.5, 10.5, 28.0], "elements": "Si Si O O O O Si Si O Si Si Si O O Si O O O O O Si Si Si O Si Si O O Si Si O Si O O O O O Si Si O O O O O O O O O O O Si O Si O O O Si O O O Si O O O O O O O O Si Si O O O O O Hf Hf Hf O O O Hf O O O O O Hf O Hf O Hf O O O O Hf O O Hf O Hf Hf Hf O O Hf Hf O Hf O O O O O Hf O O O O O Hf Hf Hf O Hf O Hf O O O O O O Hf O O O O O Hf O Hf Li O Li O O O Li Li Li Th O Th O O Li", "tags": "111011101000100000101010100111110001000011100110010010100101111001100101112111111212122221212121122212221112112222121112212121122211112222221121111111111111111", "positions_angstrom": [[0.196, 0.087, 10.941], [8.368, 0.799, 9.185], [1.988, 5.631, 9.436], [2.651, 1.291, 7.192], [2.558, 0.353, 15.128], [4.391, 6.878, 12.176], [2.921, 7.683, 12.153], [8.625, 1.405, 6.083], [0.215, 2.42, 14.496], [2.862, 2.906, 7.123], [1.826, 6.92, 8.476], [10.411, 3.842, 6.033], [5.061, 4.427, 12.997], [6.499, 3.457, 7.356], [7.624, 4.631, 7.4], [4.256, 3.054, 6.201], [7.015, 5.874, 6.576], [8.949, 10.359, 5.66], [7.491, 7.693, 9.923], [7.37, 8.236, 5.534], [9.286, 2.602, 11.238], [3.783, 0.12, 7.23], [3.062, 4.422, 9.926], [3.461, 9.398, 6.199], [5.189, 5.486, 11.774], [7.291, 8.768, 8.741], [8.755, 1.414, 7.726], [6.738, 0.563, 15.705], [9.371, 3.234, 14.202], [7.869, 6.098, 10.196], [8.767, 3.17, 12.667], [7.496, 1.072, 14.307], [2.096, 7.242, 5.329], [6.136, 8.044, 7.851], [7.091, 1.838, 5.597], [9.968, 7.251, 13.767], [9.135, 4.276, 6.946], [0.604, 6.722, 5.817], [6.324, 7.329, 6.387], [3.176, 3.6, 8.581], [2.236, 3.834, 11.144], [10.441, 1.527, 11.605], [8.092, 1.915, 10.333], [7.843, 4.937, 8.964], [9.776, 2.42, 5.451], [6.752, 5.707, 11.347], [1.598, 8.342, 9.184], [1.421, 3.504, 6.616], [3.222, 7.095, 7.652], [9.984, 3.705, 10.332], [3.409, 7.758, 6.174], [8.639, 8.682, 7.782], [-0.053, 5.799, 14.205], [4.869, 7.239, 5.665], [3.31, 8.926, 11.107], [10.0, 7.893, 5.552], [8.78, 8.806, 6.133], [1.67, 0.216, 10.206], [7.026, 10.352, 8.988], [8.704, 0.243, 13.729], [1.972, 4.654, 15.903], [6.493, 7.774, 16.998], [4.506, 4.944, 10.383], [5.224, 0.85, 7.005], [3.758, 9.966, 8.691], [8.097, 2.498, 15.002], [1.677, 6.84, 11.624], [0.204, 5.249, 5.196], [0.657, 6.54, 7.434], [2.62, 9.493, 9.756], [5.748, 2.313, 6.484], [9.573, 10.37, 9.77], [9.373, 6.266, 10.794], [8.149, 1.122, 17.731], [7.631, 2.578, 22.588], [9.215, 6.36, 17.736], [4.658, 4.571, 15.101], [4.578, 0.842, 14.506], [5.098, 7.956, 18.501], [0.886, 8.328, 16.439], [5.734, 2.233, 18.467], [2.381, 6.083, 22.582], [7.317, 5.908, 17.392], [10.073, 2.581, 22.531], [2.622, 3.59, 14.828], [7.633, 6.077, 22.583], [2.374, 9.582, 22.586], [10.026, 7.834, 20.574], [8.778, 7.83, 22.161], [8.22, 3.97, 17.832], [6.191, 9.578, 21.061], [4.33, 9.77, 17.304], [8.778, 0.827, 22.163], [2.797, 1.731, 17.674], [7.304, 4.325, 20.772], [4.555, 6.543, 14.918], [8.999, 9.239, 18.328], [3.525, 0.83, 22.161], [4.777, 0.828, 20.576], [7.306, 0.826, 20.775], [1.601, 1.817, 16.036], [4.777, 7.828, 20.574], [3.525, 7.831, 22.158], [3.527, 4.33, 22.163], [9.982, 0.644, 18.46], [6.12, 9.689, 18.965], [3.311, 5.007, 16.702], [0.941, 6.083, 21.055], [7.453, 9.659, 17.125], [0.259, 2.534, 18.915], [6.191, 6.077, 21.06], [7.305, 7.83, 20.773], [4.777, 4.329, 20.578], [10.028, 0.83, 20.575], [0.896, 9.645, 18.974], [10.074, 6.082, 22.528], [0.574, 5.156, 11.111], [4.838, 9.382, 14.489], [0.159, 0.613, 16.565], [2.055, 7.834, 20.767], [2.056, 0.833, 20.77], [3.391, 7.382, 17.869], [6.19, 2.576, 21.061], [6.895, 2.6, 16.879], [0.938, 9.583, 21.056], [0.87, 3.89, 16.81], [4.31, 0.866, 18.493], [10.069, 9.583, 22.53], [0.942, 2.582, 21.058], [2.38, 2.582, 22.587], [6.383, 4.64, 16.166], [9.309, 4.776, 14.827], [8.583, 8.931, 15.723], [5.094, 2.52, 15.683], [4.816, 9.578, 22.529], [8.778, 4.327, 22.158], [4.822, 2.578, 22.535], [4.824, 6.082, 22.534], [7.626, 9.579, 22.594], [2.056, 4.332, 20.772], [6.114, 6.148, 18.927], [10.134, 4.404, 18.406], [10.028, 4.328, 20.573], [0.087, 7.906, 18.214], [2.873, 5.669, 18.408], [6.273, 1.344, 13.323], [5.184, 2.455, 12.318], [0.922, 6.017, 18.9], [0.449, 4.832, 13.003], [3.66, 1.462, 12.903], [2.739, 10.358, 12.532], [2.302, 2.875, 12.916], [10.21, 7.735, 11.883], [-0.191, 9.431, 14.59], [0.252, 9.487, 12.087], [3.238, 8.298, 15.732], [1.251, 5.929, 15.206], [2.481, 8.402, 13.519], [5.485, 7.785, 13.826]]}, "run_times": ["melt and quench of 2 cells with the learned potential PET-MAD, 64 runs (159 atoms): 2,558 to 6,768 s each on 4 vCPUs (AMD EPYC, Intel Xeon).", "r²SCAN relaxation, 128 runs (159 atoms): 116 to 1,027 s each on 16 vCPUs (AMD EPYC, Intel Xeon).", "HSE06 single point, 4 runs (159 atoms): 545 to 753 s each on 16 vCPUs (Intel Xeon)."]}